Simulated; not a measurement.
{"formula": "Ca4LaO(BO3)3", "space_group": "Cm", "property": "Bader charges", "method": {"name": "r²SCAN, with Bader's analysis of the density", "program": "our DFT code", "known_error": "In our tests on over 100 crystals, our DFT code's and VASP's mean charges of an element differed by 0.01 e in the median, and by about 0.3 e at most, in perchlorates, where our DFT code's match a calculation with all the electrons."}, "notes": ["Sites are numbered by element in the order of the structure's list, and are given only where an element's atoms differ by 0.05 e or more.", "A Bader charge is not an oxidation state: in a salt it's usually smaller, and in an alloy it also counts how the atoms share the space.", "Our own script averages the atoms' charges, and gives any maximum of the density on a bond between two like atoms of a non-metal or metalloid to those atoms.", "The remaining notes are on the crystal's structure and ground state.", "The gap in r²SCAN is typically 20 to 30% too narrow, by our tests."], "values": {"mean_charges_e": {"Ca": 1.62, "La": 2.17, "B": 2.4, "O": -1.58}, "charges_of_unlike_sites_e": {"O1": -1.42, "O2": -1.58, "O3": -1.61, "O4": -1.61, "O5": -1.6, "O6": -1.59}, "mean_basin_volumes_Å3": {"Ca": 12.0, "La": 18.5, "B": 1.6, "O": 16.1}}, "structure": {"cell": {"a": 8.147, "b": 16.047, "c": 3.628, "beta": 101.41}, "sites": [["Ca", "4b", 0, 0.1144, 0], ["Ca", "4b", 0.1287, 0.3186, 0.3379], ["La", "2a", 0.3533, 0, 0.6652], ["B", "2a", 0.7411, 0, 0.3764], ["B", "4b", 0.3129, 0.1958, 0.7577], ["O", "2a", 0.1734, 0, 0.0819], ["O", "2a", 0.5682, 0, 0.279], ["O", "4b", 0.1601, 0.1688, 0.5587], ["O", "4b", 0.3221, 0.2706, 0.9453], ["O", "4b", 0.326, 0.4252, 0.4247], ["O", "4b", 0.4554, 0.1485, 0.7629]], "relaxed_in": "r²SCAN", "starting_structure": "a measured one from the Crystallography Open Database"}, "ground_state": {"method": "r²SCAN", "program": "our DFT code", "energy_above_hull_meV_per_atom": 1, "magnetic_order": "none"}, "run_times": {"this_property": ["Our DFT code, r²SCAN single point with Bader charges (18 atoms, 192 k-points): 20 s on 16 vCPUs (Intel Xeon)."]}}